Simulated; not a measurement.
{"formula": "Na2CdGe2S6", "space_group": "Cc", "property": "relaxed structure and ground state", "method": {"name": "OFR2", "program": "VASP 6.6.1", "in_general": "The crystal is relaxed with density functional theory in VASP, a plane-wave PAW code, using OFR2, a meta-GGA functional that takes the density's Laplacian in place of the orbitals' kinetic energy, with spin. DFT starts from a learned potential's guess (PET-MAD or PET-OMat) where that lies near the starting structure, and from the starting structure too where the guess goes far. A few collinear magnetic orders are tried wherever a moment survives, and the relaxation keeps the starting symmetry unless such an order lowers it. All this is at 0 K, for perfectly ordered crystals, without zero-point energy, spin–orbit coupling, a Hubbard U or long-range dispersion forces. VASP gives the energies, forces and stresses, and our own optimiser moves the atoms and the cell, with the stress corrected for the finite cutoff. In our tests 14 of 17 magnets with up to four atoms gave a result, for 4 to 38 core-hours each, and most larger ones hadn't after three hours on 16 CPUs. Its stress missed its energy's slope by enough to move the volumes of elemental H, Mn and Fe by 4 to 5%, and its forces on Zr were noisy by up to 0.08 eV/Å. Two elements that it doesn't take here converged in it to energies that seem too low by over 0.1 eV per atom, and a compound could do the same.", "caveats": ["In our tests this functional took one or more elements, which it isn't run on, to energies that seem too low by over 0.1 eV per atom. A compound could do the same."]}, "values": {"volume_Å3_per_atom": 23.65, "density_g_per_cm3": 3.17, "formation_energy_eV_per_atom": -0.73, "band_gap_eV": 2.45, "least_direct_gap_eV": 2.45, "magnetic_order": "none"}, "structure": {"cell": {"a": 7.244, "b": 12.596, "c": 11.537, "beta": 98.67}, "sites": [["Na", "4a", 0, 0.0068, 0], ["Na", "4a", 0.11, 0.3008, 0.6356], ["Cd", "4a", 0.1704, 0.2505, 0.2903], ["Ge", "4a", 0.0454, 0.6391, 0.512], ["Ge", "4a", 0.3575, 0.0237, 0.7642], ["S", "4a", 0.0934, 0.056, 0.2746], ["S", "4a", 0.1188, 0.433, 0.8458], ["S", "4a", 0.3102, 0.3433, 0.1291], ["S", "4a", 0.3479, 0.1877, 0.818], ["S", "4a", 0.3742, 0.2829, 0.4854], ["S", "4a", 0.3906, -0.0018, 0.5734]], "relaxed_in": "OFR2", "starting_structure": "a measured one from the Crystallography Open Database", "before_relaxation": {"space_group": "Cc", "cell": {"a": 7.312, "b": 12.672, "c": 11.528, "beta": 98.87}, "sites": [["Na", "4a", 0, 0.0115, 0], ["Na", "4a", 0.1003, 0.3, 0.6318], ["Cd", "4a", 0.1667, 0.2487, 0.2923], ["Ge", "4a", 0.0409, 0.6372, 0.5148], ["Ge", "4a", 0.3569, 0.0246, 0.7662], ["S", "4a", 0.0958, 0.0547, 0.2756], ["S", "4a", 0.1126, 0.4341, 0.8487], ["S", "4a", 0.3017, 0.3436, 0.1314], ["S", "4a", 0.3496, 0.1869, 0.8219], ["S", "4a", 0.3713, 0.2794, 0.4874], ["S", "4a", 0.3872, 0.0006, 0.5772]]}}, "measured": ["Measured at an unlisted temperature: a = 7.312 Å, b = 12.672 Å, c = 11.528 Å and β = 98.87° (Li et al., Dalton Transactions, 2017; COD 7041835). The relaxed volume is 1.4% smaller. In the measured cell, the relaxed fractional coordinates put every atom within 0.08 Å of its measured place."], "notes_on_the_results": {"notes": ["Relaxed Na₂CdGe₂S₆: space group Cc, 22 atoms in the primitive cell, 23.65 Å³ per atom, 3.17 g/cm³", "Neighbours: Na1 has 6 S at 2.80 to 3.20 Å. Na2 has 5 S at 2.78 to 2.98 Å. Cd has 4 S (1 at 2.51 and 3 at 2.53 Å) [CdS₄ tetrahedron, angles 96 to 120°]. Ge1 and Ge2 have 4 S at 2.16 to 2.29 Å [GeS₄ tetrahedron, angles 97 to 115°]. S1 and S3 have 1 Ge at 2.18 Å, 1 Cd at 2.51 to 2.53 Å and 2 Na at 2.82 to 3.20 Å. S2 and S6 have 2 Ge at 2.26 to 2.29 Å (105 to 109° apart) and 2 Na at 2.83 to 3.19 Å. S4 has 1 Ge at 2.16 Å, 1 Cd at 2.53 Å (Ge–S–Cd 101°) and 1 Na at 2.89 Å. S5 has 1 Ge at 2.19 Å, 1 Cd at 2.53 Å and 2 Na at 2.78 and 2.80 Å. The shortest Cd–Ge distance is 3.49 Å, Ge–Ge 3.61 Å, Na–Ge 3.71 Å and Na–Cd 3.93 Å.", "Formation energy: −0.730 eV per atom, from bcc Na (space group Im-3m), hcp Cd (space group P6_3/mmc), Ge (space group Fd-3m) and orthorhombic S₈ (space group Fddd).", "Magnetism: no moments survive from a start with parallel spins.", "Band gap (OFR2): 2.45 eV, direct, at Γ."]}, "run_times": {"this_calculation": ["The learned potential PET-MAD, first guess at the structure, which DFT may not use (22 atoms): 12 s on 4 vCPUs (AMD EPYC).", "VASP, OFR2 single point, 2 runs (22 atoms): 4.5 min (12 k-points, spin-polarised, light settings) and 5.8 min (40 k-points) on 16 vCPUs (Intel Xeon).", "The learned potential PET-OMat, finite-difference Hessian to precondition DFT's relaxation (22 atoms): 19 s on 4 vCPUs (AMD EPYC).", "VASP, OFR2 relaxation (22 atoms, 12 k-points, 3 steps): 10 min on 16 vCPUs (Intel Xeon).", "VASP, OFR2 single point with band energies (22 atoms, 24 k-points, bands at 72 k-points): 17 min on 16 vCPUs (Intel Xeon).", "Together these used 10 vCPU-hours."]}}